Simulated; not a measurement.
{"formula": "ScPd", "space_group": "Pm-3m", "property": "relaxed structure and ground state", "method": {"name": "LAK", "program": "VASP 6.6.1", "in_general": "The crystal is relaxed with density functional theory in VASP, a plane-wave PAW code, using LAK, a meta-GGA functional, with spin. DFT starts from a learned potential's guess (PET-MAD or PET-OMat) where that lies near the starting structure, and from the starting structure too where the guess goes far. A few collinear magnetic orders are tried wherever a moment survives, and the relaxation keeps the starting symmetry unless such an order lowers it. All this is at 0 K, for perfectly ordered crystals, without zero-point energy, spin–orbit coupling, a Hubbard U or long-range dispersion forces. VASP gives the energies, forces and stresses, and our own optimiser moves the atoms and the cell, with the stress corrected for the finite cutoff."}, "values": {"volume_Å3_per_atom": 18.74, "density_g_per_cm3": 6.71, "formation_energy_eV_per_atom": -0.777, "band_gap_eV": 0.0, "magnetic_order": "none"}, "structure": {"cell": {"a": 3.346}, "sites": [["Sc", "1a", 0, 0, 0], ["Pd", "1b", 0.5, 0.5, 0.5]], "relaxed_in": "LAK", "starting_structure": "a measured one from the Crystallography Open Database", "before_relaxation": {"space_group": "Pm-3m", "cell": {"a": 3.283}, "sites": [["Sc", "1a", 0, 0, 0], ["Pd", "1b", 0.5, 0.5, 0.5]]}}, "measured": ["Measured at an unlisted temperature: a = 3.283 Å (Transactions of the Metallurgical Society of AIME 224, 1082, 1962; COD 1523179). The relaxed volume is 5.9% larger."], "notes_on_the_results": {"notes": ["Relaxed ScPd: space group Pm-3m, 2 atoms in the primitive cell, 18.74 Å³ per atom, 6.71 g/cm³", "Neighbours: Sc has 8 Pd at 2.90 Å and 6 Sc at 3.35 Å. Pd has 8 Sc at 2.90 Å and 6 Pd at 3.35 Å.", "Formation energy: −0.777 eV per atom, from hcp Sc (space group P6_3/mmc, ferromagnetic in LAK, unlike the real metal) and fcc Pd (space group Fm-3m, ferromagnetic in LAK, unlike the real metal).", "Magnetism: no moments. No lower state came from starting with parallel spins.", "Band gap (LAK): none, so it is a metal. The density of states at the Fermi level, averaged over about 0.1 eV, is 0.60 per eV per atom."]}, "run_times": {"this_calculation": ["VASP, LAK single point, 3 runs (2 atoms, light settings): from 21 s (11×11×11 k-mesh) to 44 s (11×11×11 k-mesh, spin-polarised) on 4 vCPUs (Intel Xeon), summing to 94 s.", "The learned potential PET-OMat, finite-difference Hessian to precondition DFT's relaxation, 2 runs (2 atoms): 8 to 9 s each on 4 vCPUs (AMD EPYC).", "VASP, LAK relaxation, 2 runs (2 atoms, 3 steps): 77 s (1,372 k-points) and 1.7 min (2,916 k-points) on 4 vCPUs (Intel Xeon).", "VASP, LAK single point with band energies (2 atoms, 1,372 k-points, bands at 118 k-points): 57 s on 4 vCPUs (Intel Xeon).", "Together these used 23 vCPU-minutes."]}}